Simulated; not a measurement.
{"property": "formation energy and charge levels of a defect in a 2D semiconductor or insulator", "host": "monolayer ZrS₂ (1T)", "formula": "ZrS2", "defect": "Re on a site of Zr beside a vacancy on a site of S", "symbol": "Re_Zr–v_S", "series": ["Atoms on a site of Zr, beside a vacancy on a site of S, in monolayer ZrS₂, with what is put in changing", "Monolayers with Re on the site of a cation beside a vacancy on the site of an anion, with the host changing"], "method": "Plane-wave PAW DFT in our DFT code, on a free-standing monolayer that repeats only in its plane, with no symmetry and no vibrations. r²SCAN+rVV10 made 64 rough relaxations in a cell of 36 sites at one k-point, from different sites, remade bonds, random moves and net spins, and from the lowest neutral shapes among 120 relaxations in a learned potential. The search had no starts from the learned potential PET-MAD. In 3,051 other cases its starts gave a neutral form over 0.1 eV (4% of a typical gap) below the other first starts' in 1.0%, and such a form of another defect in 2.4%. That test covered only neutral states. r²SCAN+rVV10 relaxed the lowest few at each charge in the main cell of 108 sites at Γ, and HSE06, which has no dispersion here, relaxed the lowest few of those, and each charge's shape at the next. r²SCAN+rVV10 also tried HSE06's lowest. rev-vdW-DF2 relaxed only r²SCAN+rVV10's lowest, or failing that HSE06's. Each of these three functionals has its own lattice, which is held. Forces were brought under 0.025 eV/Å. The charges from −2 to +2 were tried. The screened hybrid is a single point on HSE06's structure. It is r²SCAN with a share of exact exchange that follows the sheet's calculated screening, from 9% at short range to 100% at long range. Spin–orbit coupling is only in the values that name it, which are single points with any moment along the normal. Each listed charge's lowest state in the main cell was tested by our DFT code's search for lower electronic states. A charged cell is corrected to a lone defect by our own form of the dielectric-slab correction (after Komsa and others, Phys. Rev. X 4, 031044), with r²SCAN+rVV10's static polarisabilities and the far atoms' potentials.", "lab_check_and_known_error": "This kind missed its lab check for levels, sites and ionisation energies, and passed it for the type of doping. The levels were measured by tunnelling in Mo and W dichalcogenides on substrates, while these sheets are free, and are themselves uncertain by 0.1 to 0.35 eV. With spin–orbit shifts added, HSE06's one-electron levels missed 21 measured depths by 0.30 eV on average (14% of the gap, against a mark of 10%), mostly by being shallower, and ordered 87% of clearly different pairs rightly. Its charge transition levels missed 12 by 0.29 eV (15%), the screened hybrid's by 0.27 (14%), and both ordered only 55% rightly. HSE06 had the measured type of doping in 24 of 26 cases, and the site, shape or spin in 10 of 14, some of them measured on thicker crystals, and two hosts' ionisation energies missed by 3% on average. Before doubtful measurements were set aside those were 25 of 29, 10 of 15 and, for three hosts, 6%. No formation energy was checked against a measurement. In r²SCAN+rVV10, and mostly in Mo and W dichalcogenides, a cell about twice as large moved formation energies and levels by 0.02 eV on average (under 1% of the mean energy or gap), though a shallow carrier's can move by 0.2. In that functional VASP repeated 49 formation energies to 0.02 eV on average (0.7% of their mean size), and 99 levels to under 0.01 eV (0.3% of the gap). In 59 cases from across this kind, a search with three times the starts found an HSE06 state that was over 0.1 eV lower (4% of a typical gap) at 10 of 195 charges, by up to 0.85 eV, though at none in a Mo or W dichalcogenide.", "definitions": "A defect counts as named while its guests stay near their sites and no other atom leaves its own by most of a bond. Other defects of the same atoms, such as swaps, weren't searched in full. Charge transition levels are thermodynamic, between the lowest shapes and spins found at each charge, and include the weakly screened energy of charging a sheet in vacuum. Of the band gaps, only the screened hybrid's and G₀W₀'s have that energy too, so a level just beyond another method's edge (a negative depth) can be inside a free sheet's gap. The screened hybrid's depths can be a few tenths of an eV too large, as its gap is mostly wider than G₀W₀'s and lacks spin–orbit coupling. A substrate or a dielectric would narrow the gap, and make donors and acceptors shallower. A carrier spreads over the cell if its mean weight on the outer half of the atoms is over 60% of that on all. A charge that is only such a carrier isn't counted, and a method that doesn't hold a charge has no value for its levels. A defect that is positive at mid-gap acts as a donor, and one that is negative as an acceptor, while a neutral one may still be a deep trap. There two charges are given where a level lies within 0.1 eV, and a neutral defect's spread carrier counts as given up. The screening length is 2π times the in-plane polarisability. One-electron levels are Kohn–Sham eigenvalues above that method's valence band, aligned by the far atoms with no charge correction. They're among the ten bands on either side of the last filled one, less those that spread over the cell. Without spin or spin–orbit coupling each holds two electrons. HSE06's solid reservoirs have r²SCAN+rVV10's cells, which are scaled to its own minimum unless they hold layers, chains or molecules. In a limit that is rich in one of the host's elements, the monolayer sets the other's, and no further compound is considered. A method in which the monolayer is unstable against its elements has no such limits. Heights count from the bent sheet, and nearest atoms are in Å from the defect's middle, with z along the normal. Moments are Hirshfeld's. A small v is a vacancy.", "notes": ["HSE06 suits metals poorly, so its formation energies that rest on metallic Re are less sure, though the levels don't rest on that. In HSE06, r²SCAN+rVV10 and rev-vdW-DF2 that metal has a cohesion of about 6.8, 8.0 and 8.1 eV an atom.", "At the charge -2, r²SCAN+rVV10 didn't hold a further electron at the defect.", "The charge +3 wasn't tried, and may be stable too."], "host_values": {"lattice_constants_Å": {"HSE06": [3.678], "r²SCAN+rVV10": [3.678], "rev-vdW-DF2": [3.664]}, "bonds_in_HSE06_Å": {"Zr–S": [2.56]}, "band_gap_eV": {"HSE06": 2.05, "screened hybrid": 2.86, "r²SCAN+rVV10": 1.54, "rev-vdW-DF2": 1.14, "r²SCAN+rVV10 with spin–orbit coupling": 1.49, "G₀W₀ from r²SCAN, on HSE06's structure": 2.77}, "valence_band_from_the_vacuum_eV": {"HSE06": -7.11, "screened hybrid": -7.51, "r²SCAN+rVV10": -6.8, "rev-vdW-DF2": -6.59, "r²SCAN+rVV10 with spin–orbit coupling": -6.76}, "static_screening_length_in_r²SCAN+rVV10_Å": 122.3, "carriers_trapped_by_the_perfect_sheet": {"about": "In the same cells and methods, the sheet with no defect was searched for a pair of holes or of electrons that traps itself, from joined atoms and broken bonds, and in HSE06 for a single carrier, from a few distortions. A positive depth means that they are lower trapped than in the band, and a negative one that the state is metastable. No barrier to trapping was calculated, and none of this was checked against a measurement.", "states": [{"carriers": "two holes", "structure_in_HSE06": "Of the host's atoms, these have drawn together: S–S from 3.68 to 2.08 Å. Of the host's atoms, these have drawn apart: S–Zr from 2.56 to 3.67 Å (×2). The sheet bends by 0.3 Å across the cell.", "transition": "(+2/0)", "above_the_valence_band_eV": {"HSE06": -0.04, "screened hybrid": 0.24, "r²SCAN+rVV10": -0.44}}]}, "formation_energy_eV_per_formula_unit": {"HSE06": -5.29, "r²SCAN+rVV10": -5.19, "rev-vdW-DF2": -4.7}}, "formation_energy_when_neutral_eV": {"from hcp Re, hcp Zr and α-S": {"HSE06": 7.17, "r²SCAN+rVV10": 7.55, "rev-vdW-DF2": 6.87}, "on the two limits": "They are lower bounds, since a guest's own compounds with the host's elements may form first, which can raise them by several eV.", "Zr-rich, with Re from hcp Re": {"HSE06": 4.52, "r²SCAN+rVV10": 4.96, "rev-vdW-DF2": 4.52}, "S-rich, with Re from hcp Re": {"HSE06": 1.87, "r²SCAN+rVV10": 2.36, "rev-vdW-DF2": 2.17}}, "energy_to_part_it_into_its_two_neutral_defects_eV": {"HSE06": 0.93, "r²SCAN+rVV10": 0.7, "rev-vdW-DF2": 0.74}, "charge_with_the_Fermi_level_at_mid_gap": {"HSE06": "+2 or +1", "screened hybrid": "+2 or +1", "r²SCAN+rVV10": "+2 or +1", "rev-vdW-DF2": "+1 or 0"}, "charges_stable_within_the_gap": {"HSE06": [2, 1, 0, -1], "screened hybrid": [2, 1, 0, -1]}, "charge_transition_levels": [{"transition": "(+2/+1)", "from_the_vacuum_eV": {"HSE06": -6.1, "screened hybrid": -6.11, "r²SCAN+rVV10": -6.11, "rev-vdW-DF2": -6.3, "r²SCAN+rVV10 with spin–orbit coupling": -6.12}, "above_the_valence_band_eV": {"HSE06": 1.01, "screened hybrid": 1.4, "r²SCAN+rVV10": 0.69, "rev-vdW-DF2": 0.29, "r²SCAN+rVV10 with spin–orbit coupling": 0.64}, "below_the_conduction_band_eV": {"HSE06": 1.04, "screened hybrid": 1.46, "r²SCAN+rVV10": 0.84, "rev-vdW-DF2": 0.84, "r²SCAN+rVV10 with spin–orbit coupling": 0.85}}, {"transition": "(+1/0)", "from_the_vacuum_eV": {"HSE06": -5.82, "screened hybrid": -5.84, "r²SCAN+rVV10": -5.83, "rev-vdW-DF2": -6.0, "r²SCAN+rVV10 with spin–orbit coupling": -5.83}, "above_the_valence_band_eV": {"HSE06": 1.29, "screened hybrid": 1.67, "r²SCAN+rVV10": 0.97, "rev-vdW-DF2": 0.59, "r²SCAN+rVV10 with spin–orbit coupling": 0.93}, "below_the_conduction_band_eV": {"HSE06": 0.76, "screened hybrid": 1.19, "r²SCAN+rVV10": 0.57, "rev-vdW-DF2": 0.55, "r²SCAN+rVV10 with spin–orbit coupling": 0.56}}, {"transition": "(0/-1)", "from_the_vacuum_eV": {"HSE06": -5.35, "screened hybrid": -5.38, "r²SCAN+rVV10": -5.41, "rev-vdW-DF2": -5.64, "r²SCAN+rVV10 with spin–orbit coupling": -5.4}, "above_the_valence_band_eV": {"HSE06": 1.76, "screened hybrid": 2.13, "r²SCAN+rVV10": 1.39, "rev-vdW-DF2": 0.96, "r²SCAN+rVV10 with spin–orbit coupling": 1.36}, "below_the_conduction_band_eV": {"HSE06": 0.3, "screened hybrid": 0.73, "r²SCAN+rVV10": 0.14, "rev-vdW-DF2": 0.18, "r²SCAN+rVV10 with spin–orbit coupling": 0.13}}], "agreement_of_the_methods": "HSE06, r²SCAN+rVV10 and rev-vdW-DF2 agree on the sign of the formation energy from the elements, and span 0.68 eV, or 9% of the largest. HSE06, screened hybrid, r²SCAN+rVV10 and rev-vdW-DF2 agree on its charge at mid-gap, though a level lies close to there. From the vacuum, the 4 functionals' (+2/+1) levels span 0.20 eV, or 10% of HSE06's gap. From the vacuum, the 4 functionals' (+1/0) levels span 0.18 eV, or 9% of HSE06's gap. From the vacuum, the 4 functionals' (0/-1) levels span 0.29 eV, or 14% of HSE06's gap.", "states": [{"charge": 2, "method": "HSE06", "net_spin_μB": 3, "structure": "One Re lies 0.20 Å along the normal and 0.37 Å sideways from a site of Zr, with 5 S at 2.26 and 2.40 (×4) Å and 4 Zr at 3.42 (×2) and 3.69 (×2) Å. A site of S is empty, and around it Zr–Zr is 4.17 Å, against 3.68 Å in the perfect sheet. The two sites are 2.57 Å apart. The sheet bends by 0.2 Å across the cell.", "largest_moments_μB": ["Re 1.95", "S 0.20", "S 0.12", "S 0.12", "S 0.09", "S 0.09", "Zr 0.07"], "Bader_charges_e": ["Re +1.30"], "one_electron_levels_in_the_gap_eV": {"HSE06": ["0.29 (×2): up, filled, 60% on S, 29% on Re, 11% on Zr", "1.97: down, empty, 48% on Zr, 38% on S, 13% on Re", "2.01: down, empty, 48% on Zr, 39% on S, 13% on Re"], "r²SCAN+rVV10 with spin–orbit coupling": ["0.10: filled", "0.33: filled", "0.42: filled", "1.34: empty", "1.39: empty", "1.45: empty"]}, "charge_correction_eV": 1.76, "nearest_atoms": ["Re 0.00 -1.25 -0.27", "S 0.01 -3.12 -1.55", "S 1.67 -1.87 1.32", "S -1.68 -1.87 1.31", "S 1.64 0.10 -1.39", "S -1.64 0.10 -1.40", "Zr 2.09 2.44 -0.43", "Zr -2.09 2.44 -0.45", "Zr -1.86 -4.09 0.04", "Zr 1.86 -4.10 0.06", "S 3.56 1.32 1.26", "S -3.56 1.32 1.24", "S -1.82 4.30 1.18", "S 1.82 4.31 1.19", "S 0.00 3.30 -1.61", "Zr 3.67 -0.89 -0.06", "Zr -3.67 -0.89 -0.08"], "next_states_found": [{"higher_by_eV": {"HSE06": 0.41}, "net_spin_μB": 1, "structure": "One Re lies 0.21 Å along the normal and 0.43 Å sideways from a site of Zr, with 5 S at 2.25, 2.38 (×2) and 2.39 (×2) Å and 4 Zr at 3.34, 3.37, 3.69 and 3.71 Å. A site of S is empty, and around it Zr–Zr is 4.17 Å, against 3.68 Å in the perfect sheet. The two sites are 2.56 Å apart. The sheet bends by 0.2 Å across the cell."}]}, {"charge": 1, "method": "HSE06", "net_spin_μB": 2, "structure": "One Re lies 0.09 Å along the normal and 0.50 Å sideways from a site of Zr, with 5 S at 2.31, 2.38 (×2), 2.39 and 2.49 Å and 4 Zr at 3.04, 3.33, 3.60 and 3.72 Å. Around a taken site of Zr, S–S has closed from 3.68 to 3.22 Å. A site of S is empty, and around it Zr–Zr is 4.16 Å, against 3.68 Å in the perfect sheet. The two sites are 2.57 Å apart. The sheet bends by 0.2 Å across the cell.", "largest_moments_μB": ["Re 1.34", "S 0.13", "S 0.10", "Zr 0.10", "S 0.09", "S 0.07"], "Bader_charges_e": ["Re +1.10"], "one_electron_levels_in_the_gap_eV": {"HSE06": ["0.21: up, filled, 48% on S, 43% on Re, 10% on Zr", "0.47 (×2): up, filled, 50% on S, 33% on Re, 16% on Zr", "0.82: down, filled, 40% on S, 36% on Re, 24% on Zr", "1.93: down, empty, 43% on Zr, 39% on S, 18% on Re", "2.03: down, empty, 50% on Zr, 39% on S, 11% on Re"], "r²SCAN+rVV10 with spin–orbit coupling": ["0.31: filled", "0.46: filled", "0.55: filled", "0.81: filled", "1.31: empty", "1.43: empty"]}, "charge_correction_eV": 0.46, "nearest_atoms": ["Re 0.04 -1.31 -0.12", "S 1.59 0.14 -1.24", "S -1.63 0.10 -1.32", "S -0.10 -3.07 -1.62", "S -1.71 -1.87 1.38", "S 1.72 -1.87 1.48", "Zr 2.05 2.49 -0.35", "Zr -2.11 2.45 -0.44", "Zr 1.68 -3.86 -0.03", "Zr -1.87 -4.02 0.01", "S -1.87 4.35 1.19", "S -3.60 1.38 1.27", "S 1.78 4.38 1.25", "S 3.54 1.40 1.36", "Zr 3.60 -0.83 0.07", "Zr -3.65 -0.83 -0.06", "S -0.01 3.34 -1.57"], "next_states_found": [{"higher_by_eV": {"HSE06": 0.19}, "net_spin_μB": 4, "structure": "One Re lies 0.11 Å along the normal and 0.25 Å sideways from a site of Zr, with 5 S at 2.42 (×4) and 2.44 Å and 4 Zr at 3.42 (×2) and 3.62 (×2) Å. A site of S is empty, and around it Zr–Zr is 4.12 Å, against 3.68 Å in the perfect sheet. The two sites are 2.57 Å apart. The sheet bends by 0.2 Å across the cell."}]}, {"charge": 0, "method": "HSE06", "net_spin_μB": 1, "structure": "One Re lies 0.60 Å sideways from a site of Zr, with 5 S at 2.36 (×3) and 2.50 (×2) Å and 4 Zr at 2.98 (×2) and 3.62 (×2) Å. Around a taken site of Zr, S–S has closed from 3.68 to 3.18 Å. A site of S is empty, and around it Zr–Zr is 4.15 Å, against 3.68 Å in the perfect sheet. The two sites are 2.56 Å apart. The sheet bends by 0.2 Å across the cell.", "largest_moments_μB": ["Re 0.74", "S 0.07", "S 0.07"], "Bader_charges_e": ["Re +0.90"], "one_electron_levels_in_the_gap_eV": {"HSE06": ["0.43: up, filled, 45% on Re, 43% on S, 13% on Zr", "0.61 (×2): up, filled, 44% on S, 34% on Re, 22% on Zr", "0.80 (×2): down, filled, 40% on S, 35% on Re, 25% on Zr", "1.99: down, empty, 45% on Zr, 39% on S, 16% on Re"], "r²SCAN+rVV10 with spin–orbit coupling": ["0.45: filled", "0.53: filled", "0.61: filled", "0.73: filled", "0.84: filled", "1.37: empty"]}, "nearest_atoms": ["Re 0.00 -1.36 -0.02", "S 1.59 0.14 -1.22", "S -1.59 0.14 -1.22", "S 0.00 -3.03 -1.69", "S 1.74 -1.84 1.51", "S -1.74 -1.84 1.52", "Zr -1.70 -3.80 -0.04", "Zr 1.70 -3.81 -0.04", "Zr 2.07 2.49 -0.39", "Zr -2.07 2.50 -0.39", "S -1.82 4.41 1.21", "S 1.82 4.41 1.21", "S -3.57 1.46 1.34", "S 3.58 1.46 1.34", "Zr -3.58 -0.79 0.06", "Zr 3.58 -0.79 0.06", "S 0.00 3.38 -1.57", "S 0.00 -5.04 1.42"]}, {"charge": -1, "method": "HSE06", "net_spin_μB": 0, "structure": "One Re lies 0.05 Å along the normal and 0.63 Å sideways from a site of Zr, with 5 S at 2.35, 2.40 (×2) and 2.50 (×2) Å and 4 Zr at 2.92 (×2), 3.43 and 3.45 Å. Around a taken site of Zr, S–S has closed from 3.68 to 3.10 Å. A site of S is empty, and around it Zr–Zr is 4.12 Å, against 3.68 Å in the perfect sheet. The two sites are 2.57 Å apart. The sheet bends by 0.2 Å across the cell.", "Bader_charges_e": ["Re +0.72"], "one_electron_levels_in_the_gap_eV": {"HSE06": ["0.75: filled, 39% on S, 33% on Re, 28% on Zr", "0.80: filled, 38% on S, 37% on Re, 25% on Zr", "0.99: filled, 40% on Re, 39% on S, 21% on Zr"], "r²SCAN+rVV10 with spin–orbit coupling": ["0.63 (×2): filled", "0.76 (×2): filled", "0.98 (×2): filled"]}, "charge_correction_eV": 0.41, "nearest_atoms": ["Re 0.00 -1.38 -0.06", "S 1.55 0.17 -1.28", "S -1.55 0.17 -1.28", "S 0.00 -3.02 -1.74", "S -1.67 -1.86 1.58", "S 1.67 -1.86 1.58", "Zr -1.66 -3.78 -0.06", "Zr 1.67 -3.78 -0.05", "Zr -2.06 2.50 -0.44", "Zr 2.06 2.50 -0.44", "Zr -3.38 -0.80 0.09", "Zr 3.40 -0.80 0.09", "S -3.53 1.48 1.32", "S 3.54 1.48 1.31", "S -1.81 4.42 1.18", "S 1.82 4.42 1.18", "S 0.00 3.44 -1.61", "S 0.00 -5.06 1.41"]}], "lowest_neutral_shapes_of_the_search": [{"method": "r²SCAN+rVV10, roughly, in the small cell", "above_the_lowest_eV": 0.0, "net_spin_μB": 1, "structure": "One Re lies 0.61 Å sideways from a site of Zr, with 5 S at 2.35 (×2), 2.38, 2.44 and 2.53 Å and 4 Zr at 2.92, 3.08, 3.54 and 3.76 Å. Around a taken site of Zr, S–S has closed from 3.68 to 3.18 Å. A site of S is empty, and around it Zr–Zr is 4.14 Å, against 3.68 Å in the perfect sheet. The two sites are 2.56 Å apart."}, {"method": "r²SCAN+rVV10, roughly, in the small cell", "above_the_lowest_eV": 1.0, "net_spin_μB": 3, "structure": "One Re lies 0.17 Å sideways from a site of Zr, with 5 S at 2.42 (×2), 2.46 (×2) and 2.64 Å and 6 Zr at 3.52, 3.54, 3.60, 3.62 and 3.75 (×2) Å. A site of S is empty, and around it Zr–Zr is 3.74 Å, against 3.68 Å in the perfect sheet. The two sites are 2.57 Å apart."}], "run_times": ["r²SCAN+rVV10 single point in our DFT code (36 atoms): 11 s on 4 vCPUs (AMD EPYC).", "r²SCAN+rVV10 rough relaxations of the search, up to eight in turn, in our DFT code, 16 runs (35 atoms): 48 to 1,016 s each on 4 vCPUs (AMD EPYC 9755).", "relaxations with a learned potential, and not DFT (35 atoms): 4 s on one shared H100.", "r²SCAN+rVV10 single point in our DFT code, 6 runs (107 to 108 atoms): 29 to 139 s each on 16 vCPUs (AMD EPYC, AMD EPYC 9755).", "r²SCAN+rVV10 relaxation in our DFT code, 11 runs (107 atoms): 132 to 440 s each on 16 vCPUs (AMD EPYC 9755, Intel Xeon 6975P-C).", "HSE06 single point in our DFT code (108 atoms): 15 s on one H200.", "HSE06 relaxation in our DFT code, 14 runs (107 atoms): 14 to 39 s each on one H100.", "HSE06 search for a lower electronic state in our DFT code, 4 runs (107 atoms): 29 to 66 s each on one H100.", "r²SCAN+rVV10 search for a lower electronic state in our DFT code, 4 runs (107 atoms): 245 to 523 s each on 16 vCPUs (AMD EPYC 9755, Intel Xeon 6975P-C).", "screened hybrid single point in our DFT code (108 atoms): 24 s on one H100.", "screened hybrid single point with a search for a lower electronic state in our DFT code, 4 runs (107 atoms): 41 to 102 s each on one H100.", "rev-vdW-DF2 single point in our DFT code (108 atoms): 21 s on 16 vCPUs (AMD EPYC).", "rev-vdW-DF2 relaxation with a search for a lower electronic state in our DFT code, 4 runs (107 atoms): 123 to 304 s each on 16 vCPUs (AMD EPYC 9755).", "r²SCAN+rVV10 spin–orbit single point in our DFT code (108 atoms): 16 s on one H200.", "r²SCAN+rVV10 spin–orbit single point with a search for a lower electronic state in our DFT code, 4 runs (107 atoms): 18 to 29 s each on one H100."]}